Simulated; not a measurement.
{"formula": "SiO2", "space_group": "C222_1", "property": "Raman spectrum", "method": {"name": "harmonic modes at Γ, from force constants, Born charges and Raman tensors by perturbation theory in r²SCAN, with Placzek's formula for a powder's areas at 532 nm and 300 K, off resonance", "program": "The DFT code, with our own scripts for the modes, their symmetries and their areas", "known_error": "In our tests on 40 insulators, half of 110 measured Raman lines were met within 1.4%, and nine in ten within 7%; the line of largest area was the one that is measured strongest in 8 of 10 crystals (whose spectra we took from memory), and no efficiency was set against a measured one."}, "notes": ["Strongest means of largest area. Widths aren't calculated, and a narrow line may stand taller.", "Only a few kinds of bond are examined in naming a mode's motion, so it may also stretch others.", "Stability away from Γ wasn't calculated.", "The remaining notes are on the crystal's structure and ground state.", "The gap in r²SCAN is typically 20 to 30% too narrow, by our tests."], "caution": "Some of these results are doubtful; see the notes after them.", "values": {"lines_allowed_by_symmetry": 33, "strongest_line_cm-1": 386, "strongest_line_percent_of_area": 36, "strongest_line_efficiency_1e-9_per_cm_per_sr": 21, "total_efficiency_1e-9_per_cm_per_sr": 59, "lines": [{"frequency_cm-1": 52, "symmetry": "B1", "area_percent_of_strongest": 21, "kinetic_energy_and_motion": "O 63%, Si 37%"}, {"frequency_cm-1": 63, "symmetry": "B3", "area_percent_of_strongest": 1, "kinetic_energy_and_motion": "O 99%"}, {"frequency_cm-1": 91, "symmetry": "A", "area_percent_of_strongest": 26, "kinetic_energy_and_motion": "O 73%, Si 27%"}, {"frequency_cm-1": 126, "symmetry": "B2", "area_percent_of_strongest": 4, "kinetic_energy_and_motion": "O 98%"}, {"frequency_cm-1": 217, "symmetry": "A", "area_percent_of_strongest": 98, "kinetic_energy_and_motion": "O 80%, Si 20%"}, {"frequency_cm-1": 228, "symmetry": "B3", "area_percent_of_strongest": 1, "kinetic_energy_and_motion": "O 88%"}, {"frequency_cm-1": 254, "symmetry": "B1", "area_percent_of_strongest": "<1", "kinetic_energy_and_motion": "O 88%"}, {"frequency_cm-1": 275, "symmetry": "A", "area_percent_of_strongest": 6, "kinetic_energy_and_motion": "O 93%"}, {"frequency_cm-1": 336, "symmetry": "B2", "area_percent_of_strongest": 1, "kinetic_energy_and_motion": "O 81%, Si 19%"}, {"frequency_cm-1": 339, "symmetry": "B1", "area_percent_of_strongest": 1, "kinetic_energy_and_motion": "O 94%"}, {"frequency_cm-1": 377, "symmetry": "B2", "area_percent_of_strongest": "<1", "kinetic_energy_and_motion": "O 99%"}, {"frequency_cm-1": 386, "symmetry": "A", "area_percent_of_strongest": 100, "kinetic_energy_and_motion": "O 88%"}, {"frequency_cm-1": 422, "symmetry": "B3", "area_percent_of_strongest": "<1", "kinetic_energy_and_motion": "O 80%, Si 20%"}, {"frequency_cm-1": 429, "symmetry": "B1", "area_percent_of_strongest": "<1", "kinetic_energy_and_motion": "O 71%, Si 29%"}, {"frequency_cm-1": 446, "symmetry": "B3", "area_percent_of_strongest": "<1", "kinetic_energy_and_motion": "O 59%, Si 41%"}, {"frequency_cm-1": 451, "symmetry": "B2", "area_percent_of_strongest": "<1", "kinetic_energy_and_motion": "O 66%, Si 34%"}, {"frequency_cm-1": 462, "symmetry": "B1", "area_percent_of_strongest": "<1", "kinetic_energy_and_motion": "O 62%, Si 38%"}, {"frequency_cm-1": 464, "symmetry": "A", "area_percent_of_strongest": "<1", "kinetic_energy_and_motion": "O 71%, Si 29%"}, {"frequency_cm-1": 500, "symmetry": "B3", "area_percent_of_strongest": "<1", "kinetic_energy_and_motion": "O 53%, Si 47%"}, {"frequency_cm-1": 699, "symmetry": "B2", "area_percent_of_strongest": "<1", "kinetic_energy_and_motion": "Si 79%, O 21%"}, {"frequency_cm-1": 760, "symmetry": "A", "area_percent_of_strongest": 4, "kinetic_energy_and_motion": "Si 96%"}, {"frequency_cm-1": 781, "symmetry": "B3", "area_percent_of_strongest": "<1", "kinetic_energy_and_motion": "Si 87%; stretches Si–O"}, {"frequency_cm-1": 782, "symmetry": "A", "area_percent_of_strongest": 2, "kinetic_energy_and_motion": "Si 86%"}, {"frequency_cm-1": 784, "symmetry": "B1", "area_percent_of_strongest": 1, "kinetic_energy_and_motion": "Si 85%, O 15%; stretches Si–O"}, {"frequency_cm-1": 808, "symmetry": "B2", "area_percent_of_strongest": 1, "kinetic_energy_and_motion": "Si 78%, O 22%; stretches Si–O"}, {"frequency_cm-1": 1082, "symmetry": "B1", "area_percent_of_strongest": 1, "kinetic_energy_and_motion": "O 77%, Si 23%; stretches Si–O"}, {"frequency_cm-1": 1083, "symmetry": "B2", "area_percent_of_strongest": "<1", "kinetic_energy_and_motion": "O 76%, Si 24%; stretches Si–O"}, {"frequency_cm-1": 1086, "symmetry": "A", "area_percent_of_strongest": "<1", "kinetic_energy_and_motion": "O 77%, Si 23%; stretches Si–O"}, {"frequency_cm-1": 1087, "symmetry": "B3", "area_percent_of_strongest": "<1", "kinetic_energy_and_motion": "O 77%, Si 23%; stretches Si–O"}, {"frequency_cm-1": 1105, "symmetry": "B1", "area_percent_of_strongest": "<1", "kinetic_energy_and_motion": "O 84%, Si 16%; stretches Si–O"}, {"frequency_cm-1": 1170, "symmetry": "B1", "area_percent_of_strongest": "<1", "kinetic_energy_and_motion": "O 94%; stretches Si–O"}, {"frequency_cm-1": 1183, "symmetry": "B2", "area_percent_of_strongest": 1, "kinetic_energy_and_motion": "O 83%, Si 17%; stretches Si–O"}, {"frequency_cm-1": 1258, "symmetry": "B3", "area_percent_of_strongest": "<1", "kinetic_energy_and_motion": "O 78%, Si 22%; stretches Si–O"}], "optical_modes_by_where_symmetry_allows_them": {"Raman": "8A", "Raman and infrared": "9B1 + 8B2 + 8B3"}, "mean_electronic_permittivity": 2.15}, "measured": ["Measured on SiO2 (amorphous): electronic permittivity 2.13 (293 K, square of refractive index).", "Measured on SiO2 (α-quartz, P3121): electronic permittivity 2.4."], "structure": {"cell": {"a": 4.933, "b": 8.82, "c": 8.209}, "sites": [["Si", "8c", 0.0906, 0.1639, 0.4372], ["O", "4a", 0.809, 0, 0], ["O", "4b", 0, 0.1542, 0.25], ["O", "8c", 0.161, 0.2181, 0.9515]], "relaxed_in": "r²SCAN", "starting_structure": "a calculated one from the Materials Project"}, "ground_state": {"method": "r²SCAN", "program": "dft", "energy_above_hull_meV_per_atom": 9, "magnetic_order": "none"}, "notes_on_the_results": {"notes": ["The line at 217 cm⁻¹ is 98% as strong as the strongest, so a small error could make them change places.", "In the vibration at 386 cm⁻¹, with the largest move of an atom taken as 0.1 Å, the first-order changes of length include +0.01 to +0.03 Å for Si–O (1.60 to 1.61 Å long).", "For the three strongest lines, the sites with at least 15% of the kinetic energy are: O3 (85%) in the A line at 386 cm⁻¹; O1 (43%), O3 (25%) and Si (20%) in the A line at 217 cm⁻¹; O3 (71%) and Si (27%) in the A line at 91 cm⁻¹. An element's sites are numbered in the structure's order.", "Polar modes are given at their transverse frequencies, with only the Raman area that is scattered within about 15 cm⁻¹ of those. Their longitudinal and oblique waves scatter at other frequencies, up to 1284 cm⁻¹, and are left out of the lines, the total and the shares.", "The remaining notes are on the crystal's structure and ground state.", "The crystal's relaxation began in space group P2_1 with 12 atoms in the primitive cell, and ended within 0.03 Å of the higher symmetry of space group C222_1.", "The crystal lies 9 meV per atom above another structure of this formula, a measured one (COD 9005017) in space group P3_221."]}, "run_times": {"this_property": ["r²SCAN DFPT Γ-point phonons, permittivity and Born charges with their ground state (12 atoms, 48 k-points, further k-points of its own for the field's response): 19 s on 16 vCPUs (AMD EPYC).", "r²SCAN DFPT Raman tensors and χ⁽²⁾ with their ground state (12 atoms, 24 k-points, 75-point k-mesh for the density and further k-points of its own for the field's response): 29 s on 16 vCPUs (AMD EPYC).", "Together these used 13 vCPU-minutes."]}}